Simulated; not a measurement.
{"formula": "Fr4AmO4", "space_group": "C2/m", "property": "magnetic ordering temperature, exchange couplings and magnons", "method": {"name": "r²SCAN+rVV10 fit to collinear orders' energies, with a classical Monte Carlo", "program": "The DFT code and UppASD 6.0.2", "known_error": "Our tests had too few crystals with such spins to give its error."}, "notes": ["These values belong to the calculated collinear order, which may well not be the real one, and another order would have others.", "The couplings are from the energies of collinear orders, with the relaxed crystal held. 14 runs were made, in cells of up to 36 atoms. The k-meshes have 24 to 60 points.", "The Curie–Weiss temperature is much rougher than an ordering temperature, and can have the wrong sign where couplings compete.", "With the same couplings, quantum spins S would have mean-field and Curie–Weiss temperatures (S + 1)/S times as large as these classical ones.", "The remaining notes are on the crystal's structure and ground state.", "Nearly all the compounds of Am and Fr from which the hull is built are copies of like elements' compounds, so a missing competing phase is likelier than usual.", "A partly filled 5f shell has several states in r²SCAN, and a calculation can end in one that is up to 0.1 eV per atom above the lowest, with another gap and another ranking of the magnetic orders. In our tests against measurement, r²SCAN bound trivalent americium too weakly, by about 0.8 eV for each Am atom, and tetravalent by 0.4. So it can make americium divalent where it really isn't.", "The ground state's moments on americium are the spins alone, without the orbital moments that spin–orbit coupling brings. In trivalent americium, the usual kind, the orbital moment cancels the spin, so americium may really have no moment.", "r²SCAN puts the filled 5f levels of americium too high and the empty ones too low, so the real gap may be much wider than r²SCAN's, as it was by 1.5 to 2 eV in our tests of three dioxides.", "r²SCAN+rVV10 can choose the wrong magnetic order, or give one to a crystal that really has none."], "caution": "Some of these results are doubtful; see the notes after them.", "values": {"curie_temperature_K": null}, "structure": {"cell": {"a": 13.921, "b": 3.796, "c": 10.24, "beta": 121.19}, "sites": [["Fr", "4i", 0.2079, 0, 0.8062], ["Fr", "4i", 0.4051, 0, 0.6187], ["Am", "2a", 0, 0, 0], ["O", "4i", 0.1452, 0, 0.2272], ["O", "4i", 0.4304, 0, 0.0634]], "relaxed_in": "r²SCAN+rVV10", "starting_structure": "a guess, made by putting other elements into another crystal's structure, with its cell estimated from like compounds, by learned potentials and a fit to DFT's volumes"}, "ground_state": {"method": "r²SCAN+rVV10", "program": "dft", "energy_above_hull_meV_per_atom": 0, "magnetic_order": "ferromagnetic", "kind_of_order_is_decided_in_this_method": false}, "notes_on_the_results": {"notes": ["The fit is too poor for any of the figures below to be given as a value. Such a misfit comes from couplings of more than two spins, from orbitals that are filled differently in different orders, or from longer couplings than could be fitted.", "They are fitted to E = −Σ J e·e over pairs of unit vectors, so a positive J favours parallel spins. There are 4 couplings, out to 9.1 Å, which take in those of longer bonds. Of the couplings, 1 is too small to tell from none, and taken as none. The fit misses the energies by 0.26 meV per spin, where those energies span 2.8 meV per spin. The spins are Am 5.0 μB, by the orders' net moments. Spin–orbit coupling is left out, and the functional describes the f moments of Am badly, so what follows may be far from the truth.", "The chief couplings in meV, each with the first atom's number of such neighbours: Am–Am +0.95 (2 at 3.80 Å), +0.16 (4 at 7.21 Å), +0.14 (4 at 9.12 Å).", "All of one atom's couplings add up to: Am +3.08 meV.", "In the model this order is stable against every small turn, so no spiral, canting or other order lies lower.", "In a classical Monte Carlo (UppASD) it orders at 7.9 K, against 12 K in mean field. The Curie–Weiss temperature is +12 K for these classical spins.", "Magnons, by UppASD's linear spin-wave theory without anisotropy: their band is 2.0 meV wide, and the stiffness D of ħω = Dq² is 6.9 meV Å², the geometric mean of three principal values that run from 5.5 to 9.2. That is an exchange stiffness A of 0.06 pJ/m.", "The remaining notes are on the crystal's structure and ground state.", "The magnetic order is undecided, since the lowest states are too close to rank with confidence."]}, "run_times": {"this_property": ["r²SCAN+rVV10 single point, 14 runs (spin-polarised): from 48 s (18 atoms, 48 k-points) to 5.5 min (36 atoms, 24 k-points) on 16 vCPUs (Intel Xeon), summing to 37 min.", "UppASD, classical Heisenberg Monte Carlo temperature scan with the model's ground state and spin waves (1 spin and 5 couplings per cell, supercells of some thousands of spins): 14 s on 16 vCPUs (Intel Xeon).", "Together these used 9.9 vCPU-hours."]}}